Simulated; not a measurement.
{"formula": "Y6AuC3", "space_group": "P2_1/m", "property": "Bader charges", "method": {"name": "r²SCAN, with Bader's analysis of the density", "program": "our DFT code", "known_error": "In our tests on over 100 crystals, our DFT code's and VASP's mean charges of an element differed by 0.01 e in the median, and by about 0.3 e at most, in perchlorates, where our DFT code's match a calculation with all the electrons."}, "notes": ["Sites are numbered by element in the order of the structure's list, and are given only where an element's atoms differ by 0.05 e or more.", "A Bader charge is not an oxidation state: in a salt it's usually smaller, and in an alloy it also counts how the atoms share the space.", "Our own script averages the atoms' charges, and gives any maximum of the density on a bond between two like atoms of a non-metal or metalloid to those atoms.", "Electrons between the atoms, as in an electride, count as an atom's unless the density has a maximum there.", "The values leave out spin–orbit coupling."], "caution": "The crystal's structure or ground state is in some doubt; see the notes after the results.", "values": {"mean_charges_e": {"Y": 1.57, "Au": -2.15, "C": -2.42}, "charges_of_unlike_sites_e": {"Y1": 1.77, "Y2": 1.54, "Y3": 1.36, "Y4": 1.67, "Y5": 1.41, "Y6": 1.68, "C1": -2.38, "C2": -2.52, "C3": -2.36}, "mean_basin_volumes_Å3": {"Y": 17.9, "Au": 39.6, "C": 22.2}}, "structure": {"cell": {"a": 10.849, "b": 3.654, "c": 11.392, "beta": 108.92}, "sites": [["Y", "2e", 0.0368, 0.25, 0.376], ["Y", "2e", 0.2543, 0.25, 0.6705], ["Y", "2e", 0.4422, 0.25, 0.2341], ["Y", "2e", 0.639, 0.25, 0.0525], ["Y", "2e", 0.6799, 0.25, 0.5674], ["Y", "2e", 0.8615, 0.25, 0.8687], ["Au", "2e", 0.1339, 0.25, 0.8912], ["C", "2e", 0.2363, 0.25, 0.2859], ["C", "2e", 0.4647, 0.25, 0.8532], ["C", "2e", 0.8464, 0.25, 0.467]], "relaxed_in": "r²SCAN", "starting_structure": "a calculated one from the Alexandria database"}, "ground_state": {"method": "r²SCAN", "program": "our DFT code", "energy_above_hull_meV_per_atom": 50, "magnetic_order": "ferromagnetic"}, "notes_on_the_results": {"notes": ["The remaining notes are on the crystal's structure and ground state.", "DFT often gives a metal weak moments that the real one lacks, so this one's may not be real."]}, "run_times": {"this_property": ["Our DFT code, r²SCAN single point with Bader charges (20 atoms, 210 k-points, spin-polarised): 80 s on 16 vCPUs (AMD EPYC)."]}}